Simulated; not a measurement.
{"material": "amorphous As₂₆Se₄₁Te₃₃", "nominal_atomic_percent": {"As": 26.0, "Se": 41.0, "Te": 33.0}, "how_its_cells_were_made": "A learned potential (a NEP) cooled 6 melts of about 100 atoms (starting temperature 1200 K) at 0.7 K/ps, under 0.3 GPa, and another, PET-MAD, annealed them. VASP, in r²SCAN+rVV10 without spin, then relaxed each glass's atoms and volume at 0 K. The melts were cooled under a load, which was chosen to bring six trial glasses near their measured densities. So fast a quench leaves more disorder than a real glass has, and the composition may really crystallise or unmix.", "cells": 5, "density": {"method": "The volume that VASP's r²SCAN+rVV10 gave after the learned potential's quench.", "known_error": "It was about 4% under the measured density in 32 chalcogenide glasses and films.", "g_per_cm3": 4.91}, "thermal_conductivity": {"method": "Calculated by the harmonic theory of Allen and Feldman, in r²SCAN+rVV10 without spin, by our plane-wave PAW DFT code. That relaxed each cell's atoms again at its volume, to 0.003 eV/Å, and found its force constants by perturbation theory, at 300 eV and Γ. They were interpolated to 4×4×4 wavevectors, with the long-ranged forces of the Born charges. Those forces are left out in cell 3, where the filled and empty levels at that k-point, which may be a defect's, lie within 0.5 eV, and the levels there are smeared by 0.05 eV. A mode's diffusivity sums its couplings to the others by the heat flux, and we gave that sum's delta function a Gaussian's standard deviation of 0.31 to 0.32 meV, which is four spacings of the lower half of the modes. The modes have Bose–Einstein statistics, and the structure is frozen at every temperature. Anharmonicity, the long free paths of sound waves, any electrons' heat and a film's interfaces are left out.", "known_error": "It usually reads low, and it failed its check on changes. For about 35 chalcogenide glasses and films at room temperature, it gave a median of about 0.75 of the measured value, and 0.6 to 1.15 for eight in ten. Most bulk selenides read about 0.7, as did Ge₂Sb₂Te₅, the best-measured film, while one laboratory's films and two Te-rich glasses mostly read high. It followed the changes among bulk Ge–Ga–Se glasses, but among like tellurides it did worse than assuming none. Other temperatures are unchecked, and many such glasses soften or crystallise below 600 K.", "numerical_tests": "In tests on about ten chalcogenide cells, another k-point moved the value at 300 K by up to 4%, and the recommended 500 eV by about 1% at most. Leaving out the Born charges' forces lowered it by 2 to 6%. VASP's force constants, with our own sum, gave 7% more in one cell. Twice the atoms moved GeSe₂'s by −1 ± 3%.", "cautions": ["Some of these results are doubtful; see the notes after them."], "at_300_k_w_per_m_k": 0.137, "its_standard_error_over_the_cells": 0.002, "by_cell_at_300_k_w_per_m_k": {"1": 0.138, "2": 0.137, "3": 0.13, "4": 0.146, "5": 0.135}, "thermal_diffusivity_at_300_k_mm2_per_s": 0.11, "by_temperature_w_per_m_k": {"100 K": 0.128, "150 K": 0.134, "200 K": 0.136, "250 K": 0.137, "300 K": 0.137, "400 K": 0.138, "500 K": 0.138, "600 K": 0.138}, "notes_on_the_results": {"cautions": ["In cells 3 and 5, some interpolated modes away from Γ are imaginary, and are left out."]}}, "minimum_thermal_conductivity": {"method": "Cahill and Pohl's formula, for comparison, with the speeds of sound from Voigt's averages of VASP's r²SCAN+rVV10 elastic constants. For those a learned potential proposed how the ions follow a strain.", "known_error": "It reads high. For about 35 chalcogenides, the value at 300 K was a median 1.3 times the measured one, and 1.1 to 2.1 for eight in ten. Such cells' Young's moduli average about 14% under the measured ones, so the speeds are probably a little low.", "longitudinal_and_transverse_speeds_km_per_s": [2.13, 1.12], "at_300_k_w_per_m_k": 0.24, "at_high_temperature_w_per_m_k": 0.24}, "thermodynamics": {"method": "Our harmonic sums over the same r²SCAN+rVV10 modes of our DFT code, at constant volume.", "known_error": "They weren't checked against measurements. They leave out anharmonicity, expansion, the glass transition and the configurational entropy.", "heat_capacity_j_per_g_k": {"100 K": 0.201, "150 K": 0.231, "200 K": 0.244, "250 K": 0.251, "300 K": 0.256, "400 K": 0.26, "500 K": 0.262, "600 K": 0.263}, "vibrational_entropy_at_300_k_j_per_k_and_mole_of_atoms": 45.7, "zero_point_energy_mev_per_atom": 22.3}, "vibrations": {"method": "Our sums over the same harmonic r²SCAN+rVV10 modes and Allen–Feldman diffusivities of our DFT code, with the cells pooled. A participation ratio is 1 where all atoms share a mode's energy equally.", "known_error": "They weren't checked against measurements. In four cells of various glasses, VASP's wavenumbers agreed within about 5 cm⁻¹ (root mean square). So small a cell describes the lowest band poorly, and overstates a localised mode's participation ratio.", "columns": ["per cent of the modes", "their mean diffusivity in mm²/s", "per cent of the conductivity at 300 K", "their mean participation ratio at Γ", "per cent of the infrared intensity at Γ, by the Born charges of cells 1, 2, 4 and 5"], "by_wavenumber_per_cm": {"0 to 20": [4.0, 0.41, 15.5, 0.38, 0.7], "20 to 40": [11.4, 0.257, 27.7, 0.48, 2.6], "40 to 60": [13.1, 0.181, 22.5, 0.45, 4.6], "60 to 80": [12.5, 0.133, 15.6, 0.42, 7.8], "80 to 100": [10.8, 0.09, 9.0, 0.35, 7.3], "100 to 120": [6.8, 0.05, 3.2, 0.25, 6.8], "120 to 140": [5.1, 0.031, 1.5, 0.13, 9.2], "140 to 160": [3.8, 0.02, 0.7, 0.08, 7.8], "160 to 180": [4.4, 0.015, 0.6, 0.07, 8.0], "180 to 200": [5.1, 0.017, 0.8, 0.09, 10.4], "200 to 220": [7.2, 0.02, 1.3, 0.11, 14.8], "220 to 240": [6.4, 0.017, 0.9, 0.12, 10.9], "240 to 260": [6.2, 0.012, 0.6, 0.1, 4.9], "260 to 280": [3.3, 0.008, 0.2, 0.08, 3.9], "280 to 300": [0.1, 0.002, 0.0, 0.05, 0.4]}}, "dielectric_response": {"method": "Perturbation theory in r²SCAN+rVV10 by our DFT code, on one shifted k-point, with the ions' part from the harmonic modes at Γ. One soft mode can dominate that part in a cell, so these are medians over cells 1, 2, 4 and 5.", "known_error": "These weren't checked against measurements, and defect levels in a quenched cell's gap can inflate them. In 99 chalcogenide cells the electronic constant was a median 6% above that of a method in VASP, and the static one 9%. In cells 1, 2, 4 and 5, the program warned that the k-points may be too few for this response.", "electronic_dielectric_constant": 11.9, "static_dielectric_constant": 22.9, "mean_born_charges_e": {"As": 1.71, "Se": -1.34, "Te": 0.32}}, "notes_on_the_results": {"remarks": ["One melt gave no relaxation. The relaxation stalled."]}, "run_times": ["r²SCAN+rVV10 relaxation, perturbation theory with a field and Allen–Feldman sums in our DFT code, 4 runs (100 atoms): 1,199 to 2,835 s each on 16 vCPUs (AMD EPYC).", "r²SCAN+rVV10 relaxation, perturbation theory and Allen–Feldman sums in our DFT code (100 atoms): 1,179 s on 16 vCPUs (AMD EPYC)."]}